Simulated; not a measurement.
{"subject": "A step of wet etching: the Si–H bond of Si(SiH₃)₃–H, attacked in water by NH₃, with 3 further water molecules", "context": "The cluster is a free molecule that stands for one site of silicon, with no lattice to hold it. The etchant is met in ammonia and the SC-1 clean. Clusters and etchants are crossed systematically, so this needn't be a workable etch, and one step's rate isn't a film's etch rate.", "cluster_smiles": "[SiH3][Si:1]([SiH3])([SiH3])[H:2]", "etchant_smiles": "[NH3:3]", "numbered_atoms": "1 is the centre, 2 leaves it, and 3 or an atom like it attacks. Protons on N, O, S and halogens are free to move, so the names are of the starting forms.", "total_charge": 0, "method": {"search": "A learned potential (OrbMol-v2), with a correction for the solvent that we fitted to DFT, searched at random for the complexes, intermediates and saddles, with protons passing directly or by way of the other molecules. It kept only paths on which the named etchant breaks the named bond, though a water may bind the centre too, and which leave the cluster's other bonds whole. So an attack by another of the molecules, on another bond or on a capping group may be faster. Most of that search ran on a quicker network that we taught to copy the potential, which then refined the lowest. All structures are closed shells, so no path by way of radicals, or of the solid's own electrons and holes, was searched.", "structures_and_vibrations": "B3LYP-D4 in PySCF, in a C-PCM continuum of water with SMD's radii (but at least 2 Å for metals), then converged the lowest candidates, followed each saddle downhill to both its ends by relaxations in short steps, and gave the vibrations, by differences of its forces. Its basis is def2-SVP on H to F, and def2-TZVP on heavier atoms without the main groups' f functions, with diffuse functions on N, chalcogens and halogens. Every structure, vibration and energy here is from DFT or beyond. ", "energies": "Final energies are single points by PySCF, in the def2-TZVPD basis with density fitting, in SMD's continuum of water at 25 °C, with SMD18's radii for Br and I and at least 2 Å for each metal. Elements past Kr have def2's scalar-relativistic core potentials, and there is no other relativity, no spin–orbit coupling and no counterpoise correction. The second continuum is C-PCM, with 1.2 times the van der Waals radii (1.32 Å for H, and at least 2.4 Å for metals) and no surface tensions. The values in a vacuum are on the same structures. There most ions with two or more negative charges don't bind their last electrons, which only the basis holds in. CCSD(T) is a composite estimate of its basis limit in a vacuum, with ωB97M-V's solvation energy added: Hartree–Fock in quadruple zeta, MP2's correlation extrapolated from triple and quadruple zeta (both by PySCF), and Psi4's DLPNO-CCSD(T) less its local MP2 in triple zeta, with its normal cut-offs, but for a tight one on pairs and looser ones on triples. The bases are jun-cc-pV(n+d)Z for H, B to F and Al to Cl, cc-pwCVnZ for the d block, and aug-cc-pwCVnZ less its highest diffuse shell for the heavier p block, with core potentials from Cu on. The d block's outer cores and the heavier p block's d shells are correlated, and other cores are frozen. On 14 small reactions of ours, the local approximation was 0.014 eV (0.6% of their mean size) from canonical CCSD(T) on average, and at most 0.04 eV (3%), and bound every complex a little too weakly.", "charges_and_bond_orders": "Charges, Wiberg's bond orders (both in intrinsic atomic orbitals) and frontier levels are ωB97M-V's in SMD. Atoms are numbered by their lines in that point's own structure, and angles are in degrees.", "free_energies": "A free energy adds to each method's energy the zero-point and thermal terms of a rigid rotor and harmonic oscillator, with Grimme's free-rotor entropy for soft modes, at 1 mol/L. Each state is the lowest arrangement that was found for it, with no symmetry number or entropy of conformers, so values are for one bond. Changes of conformer and of hydrogen bonds, the moves of protons away from an intermediate's centre or within the reactants' and products' complexes, and a metal's uptake of water are all taken to be fast.", "barriers_and_rates": "The barrier is the largest rise in free energy along the path, from the separate reactants, their complex, or any intermediate that is reached before that rise's top. B3LYP-D4, with estimated thermal terms, judges which minima off the path are so reached. But where such a minimum seemed deep enough to raise the barrier, and its way in lay within about 30 kJ/mol of that top, ωB97M-V at 25 °C settles it for all methods. Every method's barrier is along the path that is lowest by ωB97M-V, which needn't be its own lowest. Rates are Eyring's, with no tunnelling or recrossing. The continuum is that of pure water at 25 °C at every temperature, which is a rough stand-in for a hot or concentrated bath, and its own entropy is counted in the energy. Bringing molecules together costs a gas's entropy here, so a barrier from the separate reactants probably grows too fast with temperature, by roughly 15 kJ/mol in 100 K, and these rates give no reliable activation energy."}, "known_errors": "These calculations missed their check against measurements, in every method. On 31 measured rates of molecules in water, ωB97M-V's barriers are 13 kJ/mol (17%) off on average, which is over a hundredfold in rate. It orders 49 of 53 clearly different pairs of molecules' rates rightly, but its differences are about as far off as the measured ones are large. Against 19 etch rates of Si, Ge and their compounds, each taken as one site's barrier, it's 27 kJ/mol (30%) off, and orders only 16 of 21 clear pairs rightly, so it doesn't predict selectivities. Its 22 activation energies are 30 kJ/mol (51%) too low on average. No molecule tested an oxidation, fluoride's attack on Si, or any bond of Si or Ge but Si–O, and nothing tested HfO₂, ZrO₂, a low-k film or any III–V compound but AlN. For Si–Si and Si–H bonds, ωB97M-V's barriers are 4 kJ/mol (5%) off on average against five etch rates of silicon, in baths with no oxidant. In our own tests, three new searches in place of the one, with an earlier and less thorough way of following them up, moved 102 barriers by 4 kJ/mol (6%) on average, 13 of them by over 10, and by at most 26. Converging and vibrating the structures again in a triple-zeta basis on every atom moved 21 smaller cases' barriers by 1.2 kJ/mol (1.4%) on average, and by at most 4. The forces leave out the grid's response. Adding it, on a finer grid, moved 34 structures' free energies by 0.3 kJ/mol on average (0.4% of a typical barrier), and by at most 3.", "separate_reactants": {"about": "The zero of every level is the cluster alone at 1 mol/L, and the etchant together with its waters at 1 mol/L, each in the continuum.", "cluster": {"centre": "Si2", "centre's_charge": -0.0, "centre's_neighbours": [{"atoms": "Si2–H8", "group": "H, which leaves", "length_ang": 1.491, "bond_order": 0.96, "charge": -0.09}, {"atoms": "Si2–Si1", "group": "SiH₃", "length_ang": 2.346, "bond_order": 1.0, "charge": 0.41, "angle_from_the_leaving_atom": 109}, {"atoms": "Si2–Si3", "group": "SiH₃", "length_ang": 2.346, "bond_order": 1.0, "charge": 0.41, "angle_from_the_leaving_atom": 109}, {"atoms": "Si2–Si4", "group": "SiH₃", "length_ang": 2.346, "bond_order": 1.0, "charge": 0.41, "angle_from_the_leaving_atom": 109}], "highest_filled_eV": -9.767, "lowest_empty_eV": 1.078}, "etchant_with_its_waters": {"molecules": "NH₃ + 3 H₂O", "highest_filled_eV": -10.594, "imaginary_modes_counted_as_real_per_cm": ["14i"]}}, "mechanism": "direct: no adduct of the new group was found to lie on the path", "lowest_path_found": [{"point": "the reactants' complex", "molecules": "Si₄H₁₀ + NH₃ + 3 H₂O", "free_energy_at_25_C_kJ_per_mol": {"ωB97M-V": 32.2, "PBE0-D3(BJ)": 31.5, "r²SCAN-D4": 32.9, "LC-ωPBE-D3(BJ)": 29.8, "CCSD(T)": 35.3, "ωB97M-V in C-PCM": 38.5}, "energy_without_thermal_terms_by_ωB97M-V_kJ_per_mol": -23.4, "centre": "Si2", "centre's_charge": -0.01, "centre's_neighbours": [{"atoms": "Si2–H5", "group": "H, which leaves", "length_ang": 1.487, "bond_order": 0.96, "charge": -0.09}, {"atoms": "Si2–Si1", "group": "SiH₃", "length_ang": 2.346, "bond_order": 1.0, "charge": 0.4, "angle_from_the_leaving_atom": 110}, {"atoms": "Si2–Si3", "group": "SiH₃", "length_ang": 2.345, "bond_order": 1.0, "charge": 0.41, "angle_from_the_leaving_atom": 108}, {"atoms": "Si2–Si4", "group": "SiH₃", "length_ang": 2.345, "bond_order": 1.0, "charge": 0.41, "angle_from_the_leaving_atom": 109}]}, {"point": "saddle 1", "what": "Between the two ends of its descents, Si2–N6 forms and Si2–H5 breaks.", "unstable_mode_per_cm": "149i", "that_mode_mostly_changes": ["Si2–H5"], "free_energy_at_25_C_kJ_per_mol": {"ωB97M-V": 161.5, "PBE0-D3(BJ)": 153.8, "r²SCAN-D4": 157.7, "LC-ωPBE-D3(BJ)": 159.7, "CCSD(T)": 175.5, "ωB97M-V in C-PCM": 172.4}, "energy_without_thermal_terms_by_ωB97M-V_kJ_per_mol": 109.4, "centre": "Si2", "centre's_charge": 0.32, "centre's_neighbours": [{"atoms": "Si2–H5", "group": "H, which leaves", "length_ang": 2.708, "bond_order": 0.06, "charge": -0.5}, {"atoms": "Si2–Si1", "group": "SiH₃", "length_ang": 2.345, "bond_order": 0.98, "charge": 0.42, "angle_from_the_leaving_atom": 74}, {"atoms": "Si2–Si3", "group": "SiH₃", "length_ang": 2.343, "bond_order": 0.99, "charge": 0.42, "angle_from_the_leaving_atom": 72}, {"atoms": "Si2–Si4", "group": "SiH₃", "length_ang": 2.353, "bond_order": 0.95, "charge": 0.4, "angle_from_the_leaving_atom": 170}, {"atoms": "Si2–N6", "group": "NH₃", "length_ang": 1.859, "bond_order": 0.67, "charge": -0.75, "hydrogen_bonds_accepted": 0, "angle_from_the_leaving_atom": 66}]}, {"point": "intermediate 1", "what": "an intermediate with the bond broken and a new group on the centre", "molecules": "Si₄H₁₂N⁺ + H⁻ + 3 H₂O", "free_energy_at_25_C_kJ_per_mol": {"ωB97M-V": 161.1, "PBE0-D3(BJ)": 147.7, "r²SCAN-D4": 148.9, "LC-ωPBE-D3(BJ)": 157.2, "CCSD(T)": 171.5, "ωB97M-V in C-PCM": 170.6}, "energy_without_thermal_terms_by_ωB97M-V_kJ_per_mol": 110.6, "centre": "Si2", "centre's_charge": 0.32, "centre's_neighbours": [{"atoms": "Si2–H5", "group": "H, which leaves", "length_ang": 3.55, "bond_order": 0, "charge": -0.51}, {"atoms": "Si2–Si1", "group": "SiH₃", "length_ang": 2.349, "bond_order": 0.98, "charge": 0.41, "angle_from_the_leaving_atom": 83}, {"atoms": "Si2–Si3", "group": "SiH₃", "length_ang": 2.348, "bond_order": 0.98, "charge": 0.42, "angle_from_the_leaving_atom": 88}, {"atoms": "Si2–Si4", "group": "SiH₃", "length_ang": 2.348, "bond_order": 0.98, "charge": 0.42, "angle_from_the_leaving_atom": 147}, {"atoms": "Si2–N6", "group": "NH₃", "length_ang": 1.835, "bond_order": 0.71, "charge": -0.78, "hydrogen_bonds_accepted": 0, "angle_from_the_leaving_atom": 40}]}, {"point": "saddle 2", "what": "Between the two ends of its descents, H21 moves from N6 to H5.", "unstable_mode_per_cm": "609i", "that_mode_mostly_changes": ["H5–H21", "N6–H21"], "free_energy_at_25_C_kJ_per_mol": {"ωB97M-V": 156.5, "PBE0-D3(BJ)": 142.5, "r²SCAN-D4": 142.0, "LC-ωPBE-D3(BJ)": 153.0, "CCSD(T)": 165.8, "ωB97M-V in C-PCM": 164.7}, "energy_without_thermal_terms_by_ωB97M-V_kJ_per_mol": 113.5, "note": "By ωB97M-V, with the thermal terms, it lies under a neighbouring minimum, and so is no barrier from that side.", "centre": "Si2", "centre's_charge": 0.33, "centre's_neighbours": [{"atoms": "Si2–H5", "group": "H, which leaves", "length_ang": 3.505, "bond_order": 0, "charge": -0.47}, {"atoms": "Si2–Si1", "group": "SiH₃", "length_ang": 2.348, "bond_order": 0.98, "charge": 0.42, "angle_from_the_leaving_atom": 147}, {"atoms": "Si2–Si3", "group": "SiH₃", "length_ang": 2.348, "bond_order": 0.98, "charge": 0.41, "angle_from_the_leaving_atom": 89}, {"atoms": "Si2–Si4", "group": "SiH₃", "length_ang": 2.349, "bond_order": 0.98, "charge": 0.41, "angle_from_the_leaving_atom": 84}, {"atoms": "Si2–N6", "group": "NH₃", "length_ang": 1.825, "bond_order": 0.72, "charge": -0.8, "hydrogen_bonds_accepted": 0, "angle_from_the_leaving_atom": 39}], "other_changing_bonds": [{"atoms": "H5–H21", "length_ang": 1.215, "bond_order": 0.31}, {"atoms": "N6–H21", "length_ang": 1.169, "bond_order": 0.56}]}, {"point": "the products' complex", "molecules": "Si₄H₁₁N + H₂ + 3 H₂O", "free_energy_at_25_C_kJ_per_mol": {"ωB97M-V": 26.1, "PBE0-D3(BJ)": 28.4, "r²SCAN-D4": 25.8, "LC-ωPBE-D3(BJ)": 26.9, "CCSD(T)": 28.6, "ωB97M-V in C-PCM": 27.9}, "energy_without_thermal_terms_by_ωB97M-V_kJ_per_mol": -8.8, "centre": "Si2", "centre's_charge": 0.4, "centre's_neighbours": [{"atoms": "Si2–H5", "group": "H₂, which leaves", "length_ang": 4.62, "bond_order": 0, "charge": 0.0}, {"atoms": "Si2–Si1", "group": "SiH₃", "length_ang": 2.349, "bond_order": 0.98, "charge": 0.38}, {"atoms": "Si2–Si3", "group": "SiH₃", "length_ang": 2.356, "bond_order": 0.95, "charge": 0.37}, {"atoms": "Si2–Si4", "group": "SiH₃", "length_ang": 2.347, "bond_order": 0.98, "charge": 0.39}, {"atoms": "Si2–N6", "group": "NH₂", "length_ang": 1.758, "bond_order": 0.83, "charge": -0.98, "hydrogen_bonds_accepted": 1}], "imaginary_modes_counted_as_real_per_cm": ["95i"]}], "barrier": {"at_25_C_kJ_per_mol": {"ωB97M-V": 161.5, "PBE0-D3(BJ)": 153.8, "r²SCAN-D4": 157.7, "LC-ωPBE-D3(BJ)": 159.7, "CCSD(T)": 175.5, "ωB97M-V in C-PCM": 172.4}, "range_over_the_methods_kJ_per_mol": 21.7, "that_range_as_percent_of_ωB97M-V's_barrier": 13, "by_ωB97M-V_it_runs": "from the separate reactants to saddle 1", "its_parts_by_ωB97M-V_kJ_per_mol": {"energy_in_a_vacuum": 146.2, "the_continuum": -36.8, "zero_point_energy": -0.8, "thermal_enthalpy": -1.8, "minus_T_times_entropy": 54.7}, "the_same_rise_by_the_structures'_B3LYP-D4_kJ_per_mol": 169.6}, "rates": [{"celsius": 25, "barrier_by_ωB97M-V_kJ_per_mol": 161.5, "log10_of_the_rate_per_second_with_1_mol_per_L_of_etchant": {"ωB97M-V": -15.5, "PBE0-D3(BJ)": -14.2, "r²SCAN-D4": -14.8, "LC-ωPBE-D3(BJ)": -15.2, "CCSD(T)": -18.0, "ωB97M-V in C-PCM": -17.4}, "log10_of_the_dilute_rate_constant_from_the_separate_reactants_by_ωB97M-V_L_per_mol_s": -15.5}, {"celsius": 80, "barrier_by_ωB97M-V_kJ_per_mol": 171.7, "log10_of_the_rate_per_second_with_1_mol_per_L_of_etchant": {"ωB97M-V": -12.5, "PBE0-D3(BJ)": -11.4, "r²SCAN-D4": -12.0, "LC-ωPBE-D3(BJ)": -12.3, "CCSD(T)": -14.6, "ωB97M-V in C-PCM": -14.1}}], "another_path": {"mechanism": "direct: no adduct of the new group was found to lie on the path", "points": ["the reactants' complex", {"point": "saddle 3", "what": "Between the two ends of its descents, Si2–N6 forms, Si2–H5 breaks and H25 moves from O8 to H5.", "unstable_mode_per_cm": "143i", "that_mode_mostly_changes": ["O8–H25", "Si2–H5"], "free_energy_at_25_C_kJ_per_mol": {"ωB97M-V": 166.7, "PBE0-D3(BJ)": 161.0, "r²SCAN-D4": 157.6, "LC-ωPBE-D3(BJ)": 161.6, "CCSD(T)": 181.0, "ωB97M-V in C-PCM": 180.6}, "energy_without_thermal_terms_by_ωB97M-V_kJ_per_mol": 114.6, "centre": "Si2", "centre's_charge": 0.27, "centre's_neighbours": [{"atoms": "Si2–H5", "group": "H₂, which leaves", "length_ang": 2.324, "bond_order": 0.07, "charge": -0.16}, {"atoms": "Si2–Si1", "group": "SiH₃", "length_ang": 2.351, "bond_order": 0.98, "charge": 0.43, "angle_from_the_leaving_atom": 81}, {"atoms": "Si2–Si3", "group": "SiH₃", "length_ang": 2.35, "bond_order": 0.98, "charge": 0.44, "angle_from_the_leaving_atom": 78}, {"atoms": "Si2–Si4", "group": "SiH₃", "length_ang": 2.351, "bond_order": 0.98, "charge": 0.43, "angle_from_the_leaving_atom": 73}, {"atoms": "Si2–N6", "group": "NH₃", "length_ang": 1.916, "bond_order": 0.6, "charge": -0.74, "hydrogen_bonds_accepted": 0, "angle_from_the_leaving_atom": 175}], "other_changing_bonds": [{"atoms": "H5–H25", "length_ang": 0.868, "bond_order": 0.76}, {"atoms": "O8–H25", "length_ang": 1.644, "bond_order": 0.16}], "other_imaginary_modes_counted_as_real_per_cm": ["79i"]}, "the products' complex"], "barrier_at_25_C_kJ_per_mol": {"ωB97M-V": 166.7, "PBE0-D3(BJ)": 161.0, "r²SCAN-D4": 157.6, "LC-ωPBE-D3(BJ)": 161.6, "CCSD(T)": 181.0, "ωB97M-V in C-PCM": 180.6}}, "net_reaction": {"about": "That bond's reaction with the neutral reagent, between separate molecules in the continuum with no explicit water, each at 1 mol/L but for water, which is pure. Against eight measured equilibria, ωB97M-V's net reactions are 28 kJ/mol (109%) too favourable for the four in which HF replaces a borate's OH, and 6 (47%) off on average for the rest.", "smiles": "N + [SiH3][SiH]([SiH3])[SiH3] >> N[Si]([SiH3])([SiH3])[SiH3] + [H][H]", "free_energy_at_25_C_kJ_per_mol": {"ωB97M-V": 0.7, "PBE0-D3(BJ)": 4.0, "r²SCAN-D4": -1.9, "LC-ωPBE-D3(BJ)": 1.0, "CCSD(T)": 2.4, "ωB97M-V in C-PCM": -1.6}, "energy_without_thermal_terms_by_ωB97M-V_kJ_per_mol": 4.8}, "other_saddles_or_held_points": {"about": "These are the structures' own B3LYP-D4 energies, with no thermal terms, above the reactants' complex. None is on the paths above.", "list": [{"between": ["the reactants' complex", "an adduct"], "is_a_saddle": true, "energy_kJ_per_mol": 45.8, "changing_bonds_ang": ["Si–O 2.22", "N–H 1.09", "O–H 1.54"]}]}, "starts_in_the_search": 26416, "series": ["Si–H, with H or SiH₃ on the centre, in which what changes is the number of SiH₃ groups on the centre", "Si–H, with OH or SiH₃ on the centre, in which what changes is the number of SiH₃ groups on the centre", "Si–H, with F or SiH₃ on the centre, in which what changes is the number of SiH₃ groups on the centre", "Si–H, with SiH₃ or GeH₃ on the centre, in which what changes is the number of GeH₃ groups on the centre", "M–H with three M′H₃ groups, in which what changes is the elements M and M′", "Si–H, with SiH₃ or OSiH₃ on the centre, in which what changes is the number of OSiH₃ groups on the centre", "Si(SiH₃)₃–H with each etchant"], "structures_ang": {"the separate cluster": ["Si -0.854 -2.035 -0.219", "Si -0.554 0.232 0.304", "Si -0.176 1.452 -1.663", "Si 1.281 0.477 1.745", "H 0.366 -2.557 -0.890", "H -1.093 -2.835 1.012", "H -2.010 -2.222 -1.136", "H -1.780 0.748 0.977", "H 1.048 0.942 -2.337", "H 0.017 2.896 -1.365", "H -1.322 1.314 -2.602", "H 1.491 1.907 2.096", "H 1.077 -0.292 3.001", "H 2.510 -0.028 1.078"], "the reactants' complex": ["Si 1.566 0.949 1.305", "Si -0.647 0.780 0.544", "Si -2.078 0.558 2.388", "Si -1.188 2.696 -0.696", "H -0.805 -0.419 -0.322", "N 0.325 -2.913 0.906", "O 2.090 -1.972 -0.964", "O 1.365 0.012 -2.679", "O -1.313 -0.122 -3.331", "H 1.669 2.117 2.220", "H 2.511 1.159 0.177", "H 1.978 -0.267 2.054", "H -3.498 0.453 1.956", "H -1.946 1.739 3.283", "H -1.736 -0.661 3.168", "H -2.561 2.602 -1.256", "H -0.230 2.886 -1.817", "H -1.121 3.894 0.182", "H -0.639 -2.827 0.575", "H 0.375 -2.405 1.792", "H 0.473 -3.901 1.125", "H 1.622 -0.674 -2.010", "H 2.911 -1.775 -0.489", "H 1.447 -2.303 -0.259", "H 1.578 0.862 -2.265", "H -1.782 -0.391 -2.527", "H -0.365 -0.076 -3.059"], "saddle 1": ["Si -0.870 2.588 -0.134", "Si 0.615 0.828 -0.575", "Si -0.389 -0.918 -1.771", "Si 2.574 1.563 -1.650", "H -1.333 -0.219 0.989", "N 1.215 0.215 1.075", "O 1.816 -2.545 1.156", "O -3.797 0.061 1.024", "O -0.849 -2.517 1.798", "H -2.235 2.246 -0.602", "H -0.887 2.878 1.322", "H -0.425 3.818 -0.846", "H -0.120 -2.233 -1.143", "H 0.184 -0.944 -3.147", "H -1.850 -0.690 -1.885", "H 3.263 2.622 -0.866", "H 3.524 0.439 -1.867", "H 2.186 2.121 -2.972", "H 1.854 0.852 1.567", "H 0.347 0.092 1.632", "H 1.653 -0.736 1.038", "H 1.932 -2.930 0.274", "H 0.851 -2.655 1.359", "H -3.951 0.833 0.458", "H -2.794 -0.050 1.012", "H -1.411 -3.125 1.292", "H -1.103 -1.594 1.462"], "intermediate 1": ["Si -0.822 0.194 -1.840", "Si 0.036 -1.228 -0.179", "Si -1.661 -2.247 1.084", "Si 1.486 -2.821 -1.114", "H -0.327 1.638 1.884", "N 1.025 -0.191 0.968", "O -2.802 1.953 1.583", "O 0.625 3.237 0.214", "O 2.666 1.590 -0.575", "H 0.283 0.862 -2.573", "H -1.592 -0.657 -2.783", "H -1.723 1.221 -1.260", "H -2.602 -1.237 1.625", "H -1.061 -3.014 2.206", "H -2.394 -3.178 0.188", "H 0.711 -3.672 -2.052", "H 2.580 -2.141 -1.853", "H 2.071 -3.671 -0.045", "H 0.403 0.614 1.430", "H 1.781 0.323 0.463", "H 1.459 -0.719 1.734", "H -2.975 1.683 0.668", "H -1.815 1.819 1.690", "H 0.192 2.630 0.891", "H -0.064 3.401 -0.448", "H 2.571 1.362 -1.512", "H 1.950 2.251 -0.398"], "saddle 2": ["Si 1.481 2.773 -1.258", "Si 0.009 1.021 -0.732", "Si -1.746 0.893 -2.287", "Si -0.792 1.241 1.465", "H -0.385 -2.410 -0.132", "N 0.934 -0.549 -0.824", "O 0.610 -2.359 2.181", "O 2.666 -0.676 1.488", "O -2.859 -2.379 0.371", "H 2.614 2.796 -0.297", "H 2.014 2.599 -2.634", "H 0.746 4.062 -1.178", "H -2.711 -0.172 -1.918", "H -2.443 2.205 -2.302", "H -1.202 0.613 -3.641", "H -1.504 2.542 1.543", "H -1.738 0.149 1.807", "H 0.330 1.241 2.436", "H 1.726 -0.574 -0.149", "H 1.312 -0.750 -1.758", "H 0.274 -1.466 -0.520", "H -0.056 -1.986 2.779", "H 0.154 -2.411 1.290", "H 3.478 -1.202 1.442", "H 1.978 -1.294 1.841", "H -1.880 -2.377 0.174", "H -3.009 -1.531 0.814"], "the products' complex": ["Si -0.281 1.217 1.472", "Si -1.261 -0.123 -0.189", "Si -3.187 -1.128 0.722", "Si -1.888 1.242 -1.993", "H 1.805 3.151 -1.296", "N -0.067 -1.278 -0.765", "O 2.334 0.018 -1.334", "O 1.250 -2.471 1.764", "O 3.175 -0.566 1.206", "H 0.907 1.948 0.958", "H -1.286 2.214 1.930", "H 0.136 0.406 2.646", "H -4.151 -0.096 1.192", "H -2.831 -1.993 1.880", "H -3.874 -1.977 -0.290", "H -2.890 2.242 -1.538", "H -0.714 1.966 -2.548", "H -2.495 0.433 -3.084", "H 1.442 -0.417 -1.213", "H -0.360 -1.859 -1.554", "H 0.317 -1.888 -0.032", "H 2.124 3.131 -1.987", "H 2.141 0.962 -1.442", "H 0.682 -2.086 2.448", "H 1.953 -1.794 1.615", "H 4.067 -0.943 1.158", "H 2.951 -0.312 0.275"], "saddle 3": ["Si 1.104 -1.569 0.051", "Si 1.256 0.759 0.336", "Si -0.442 1.775 1.604", "Si 1.899 1.945 -1.590", "H -0.543 0.696 -1.135", "N 2.789 0.933 1.473", "O -3.247 -1.655 1.377", "O -2.538 -0.824 -0.997", "O -1.939 -2.998 -2.319", "H 2.280 -2.202 0.705", "H -0.137 -2.084 0.676", "H 1.115 -1.893 -1.395", "H 0.156 2.365 2.832", "H -1.457 0.768 1.994", "H -1.084 2.849 0.808", "H 3.283 2.461 -1.407", "H 1.866 1.044 -2.768", "H 0.979 3.088 -1.810", "H 3.640 0.537 1.051", "H 2.666 0.452 2.375", "H 3.009 1.913 1.699", "H -2.981 -1.303 0.461", "H -2.860 -1.026 2.003", "H -3.243 -0.323 -1.432", "H -1.232 0.171 -1.070", "H -2.145 -3.724 -1.713", "H -2.191 -2.155 -1.810"]}, "run_times": ["search by a learned potential (OrbMol-v2) plus a model of solvation, 3 runs (27 atoms): 536 to 969 s each on 32 vCPUs (AMD EPYC, Intel Xeon).", "convergence of saddles, with the descents to their ends, by B3LYP-D4 in C-PCM water, in PySCF, 17 runs (27 atoms): 68 to 1,062 s each on 8 vCPUs (AMD EPYC, Intel Xeon).", "relaxation of the lowest candidates by B3LYP-D4 in C-PCM water, in PySCF, 6 runs (27 atoms): 152 to 441 s each on 8 vCPUs (AMD EPYC, Intel Xeon).", "vibrations by B3LYP-D4 in C-PCM water, in PySCF, 8 runs (14 to 27 atoms): 98 to 853 s each on 16 vCPUs (AMD EPYC, Intel Xeon).", "def2-TZVPD single points in PySCF, in four functionals in SMD water, and in ωB97M-V also in C-PCM and a vacuum, 12 runs (2 to 27 atoms): 5 to 846 s each on 4 vCPUs (AMD EPYC, Intel Xeon).", "search by a learned potential (OrbMol-v2) plus a model of solvation, 4 runs (13 to 16 atoms): 27 to 248 s each on 16 vCPUs (AMD EPYC).", "relaxation of the lowest candidates by B3LYP-D4 in C-PCM water, in PySCF, 5 runs (2 to 16 atoms): 12 to 99 s each on 4 vCPUs (AMD EPYC, Intel Xeon).", "vibrations by B3LYP-D4 in C-PCM water, in PySCF, 3 runs (2 to 13 atoms): 4 to 175 s each on 4 vCPUs (AMD EPYC).", "search by a learned potential (OrbMol-v2) plus a model of solvation, 2 runs (2 to 4 atoms): 13 to 14 s each on 4 vCPUs (AMD EPYC)."]}